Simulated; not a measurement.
{"formula": "GaNbVO6", "space_group": "P4_2nm", "property": "a calculation that gave no result", "of": {"calculation": "magnetocrystalline anisotropy", "settings": {"functional": "r2SCAN", "self-consistent": false}}, "method": {"name": "magnetocrystalline anisotropy, for the crystal as relaxed in r²SCAN+U (U = 1 eV on V)", "program": "dft"}, "notes": ["The remaining notes are on the crystal's structure and ground state.", "r²SCAN+U can choose the wrong magnetic order, or give one to a crystal that really has none.", "A U can give moments to a compound with one d electron that really has none, as it does the metal SrVO₃, and VO₂, whose ions really pair."], "structure": {"cell": {"a": 4.574, "c": 9.017}, "sites": [["Ga", "2a", 0, 0, 0], ["Nb", "2a", 0, 0, 0.3384], ["V", "2a", 0, 0, 0.6692], ["O", "4c", 0.194, 0.194, 0.8304], ["O", "4c", 0.1981, 0.1981, 0.4992], ["O", "4c", 0.2065, 0.2065, 0.1662]], "relaxed_in": "r²SCAN+U (U = 1 eV on V)", "starting_structure": "a calculated one from the Alexandria database"}, "ground_state": {"method": "r²SCAN+U", "program": "dft", "energy_above_hull_meV_per_atom": 31, "magnetic_order": "antiferromagnetic"}, "notes_on_the_results": {"notes": ["The anisotropy is not settled, since the spins' response to spin–orbit coupling could not be solved in second variation. Self-consistent runs, which don't need that response, weren't made."]}, "run_times": {"this_calculation": ["r²SCAN single point with force-theorem magnetic anisotropy, stopped by an error (36 atoms, 32 k-points, spin-polarised): 64 s on 16 vCPUs (AMD EPYC).", "r²SCAN single point (36 atoms, 32 k-points, spin-polarised): 51 s on 4 vCPUs (AMD EPYC).", "r²SCAN single point (36 atoms, 75 k-points, spin-polarised): 34 s on 16 vCPUs (AMD EPYC).", "pymatgen, Ewald sums of magnetic dipoles: 1 s on 4 vCPUs (AMD EPYC).", "Together these used 30 vCPU-minutes."]}}